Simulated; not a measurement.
{"material": "amorphous SiO₂/largely crystalline HfO₂ with an oxide layer of 50% Ca and 50% Pr", "family": "dipole layers between amorphous silica and largely crystalline hafnia", "design": {"dopant": "Pr", "codopant": "Ca", "share": 50}, "added_cations_1e14_per_cm2": {"Ca": 3.63, "Pr": 3.63}, "method": "Learned potentials made this structure. NEP89 quenched the two films, and PET-MAD relaxed them, and then, with every mass set to 25 u, melted the middle of the stack at 5000 K, held it at 3200 K for 4.5 ps, cooled it to 1400 K in 9 ps and then to 100 K, and relaxed it. r²SCAN in our DFT code at 500 eV (PAW, Γ point, dipole correction) then relaxed it for up to 12 steps, towards 0.12 eV/Å. Atoms tagged 0 stayed where the potentials put them, and those tagged 2 moved as one body. The undoped stacks' and crystalline oxides' values were calculated beforehand in our DFT code, with the same PAW files. A threshold shift is the vacuum step of a blank, which is the same stack with a layer of HfO₂, less this stack's. The learned potential is poor for open 4f shells, so it melted La in place of Pr, and only the DFT relaxation tells the two apart. There Pr is trivalent, with its 4f electrons held in the core, so their levels are left out of the gap.", "check_against_measurements": "This method missed its check: for six elements, differences between mean shifts were 0.32 V off, where 0.25 was allowed and predicting no change gives 0.44. That supports a large change's direction, and not its size. The other quantities are unchecked. No measured shift was compared for Ca. No measured shift was compared for Pr.", "limits": "There is no silicon channel, gate metal or fixed charge, and the layer was put at the interface by hand. The potentials have no explicit long-range electrostatics. PET-MAD's energies favour large dipoles more than r²SCAN's do, so it probably exaggerates differences between layers. The slab's free faces can set its gap. The melt's height is fixed by an assumed volume for each oxide, which the added thickness mostly repeats.", "note": "This is one small glass. Its step scatters from glass to glass by 0.6 to 1.2 V, depending on the layer, so only the mean of many is a prediction. A state's shares are as our DFT code divides it among the atoms, and another division would give other shares.", "caution": "Some of these results are doubtful; see the notes after them.", "zero_of_the_shifts": "The blank only adds HfO₂ to HfO₂, which should shift nothing, yet its vacuum step lies 0.26 ± 0.05 V from that of the stack with no layer, for an unknown cause. So the zero of these shifts is unsure by about that much, and those from the blank were mostly more negative than the measured ones.", "threshold_shift_of_all_cells_V": {"mean": -0.807, "standard_error": 0.086, "cells": 125, "mean_from_the_stack_with_no_layer": -0.549}, "r2SCAN": {"vacuum_step_hafnia_less_silica_eV": 0.022, "slab_gap_eV": 3.542, "highest_filled_state_shares": {"Si": 0.0, "O": 0.95, "Hf": 0.04, "Pr": 0.0, "Ca": 0.0}, "lowest_empty_state_shares": {"Si": 0.05, "O": 0.51, "Hf": 0.01, "Pr": 0.37, "Ca": 0.06}, "threshold_shift_V": -1.935, "largest_force_left_eV_per_angstrom": 0.085, "dopants": {"Ca": {"effective_coordination_number": 5.0, "oxygen_bond_angstrom": 2.365, "share_of_its_oxygens_on_Si": 0.44, "share_of_its_oxygens_on_Hf": 0.69}, "Pr": {"effective_coordination_number": 5.4, "oxygen_bond_angstrom": 2.382, "share_of_its_oxygens_on_Si": 0.41, "share_of_its_oxygens_on_Hf": 0.59}}, "Si_O_Si_bridges": 43, "oxygens_on_one_Si": 10, "O_O_bonds": 0}, "structure_from_the_learned_potentials": {"cell_angstrom": [10.5, 10.5, 29.0], "elements": "Si Si O O O O Si Si O Si Si Si O O Si O O O O O Si Si Si O Si Si O O Si Si O Si O O O O O Si Si O O O O O O O O O O O Si O Si O O O Si O O O Si O O O O O O O O Si Si O O O O O O O O Hf Hf O Hf Hf O O Hf O O Hf Hf O O O Hf O O O O O O O Hf O O Hf Hf Hf Hf O O Hf Hf O O O Hf Hf O O O O O O Hf O O Hf Hf O O O O Hf O O Hf O O O Hf O Hf O O O Pr Pr Ca O O O O O Pr O O Ca Ca O Ca Pr", "tags": "010100010111011111010101011000001110111100011011101101011010000110011010122222112222222112211212121211111112222112212221112122121212211111221111111111111111111111", "positions_angstrom": [[0.085, 1.847, 6.277], [1.043, 8.134, 9.293], [5.733, 1.923, 8.94], [0.248, 1.925, 12.542], [9.48, 2.924, 5.646], [9.494, 8.159, 6.217], [8.336, 3.964, 6.273], [3.813, 4.759, 15.338], [6.788, 7.422, 5.987], [2.958, 1.961, 10.913], [6.811, 2.234, 10.119], [2.678, 9.594, 11.496], [6.843, 3.628, 5.698], [6.132, 7.016, 14.042], [5.1, 7.702, 11.117], [2.898, 2.1, 12.554], [1.641, 1.353, 14.825], [1.94, 10.176, 12.848], [8.656, 5.58, 6.168], [4.113, 6.049, 16.254], [0.212, 9.227, 6.568], [0.362, 3.115, 11.33], [4.4, 2.756, 8.544], [0.572, 4.475, 12.138], [8.275, 7.118, 6.649], [8.755, 7.301, 9.739], [1.484, 8.881, 10.665], [4.267, 8.167, 5.206], [3.259, 9.254, 5.956], [3.869, 7.798, 8.324], [1.657, 8.867, 5.844], [5.261, 3.991, 5.959], [5.078, 0.064, 13.327], [8.015, 6.137, 10.574], [5.19, 4.521, 14.422], [4.216, 2.88, 5.334], [6.363, 8.42, 11.767], [6.514, 0.76, 13.002], [7.951, 8.784, 12.046], [3.822, 3.023, 10.044], [1.594, 2.156, 5.728], [10.28, 0.24, 6.081], [2.362, 7.375, 8.752], [4.817, 8.089, 9.586], [3.74, 8.349, 11.911], [8.092, 7.309, 8.269], [8.231, 1.718, 9.49], [3.302, 0.36, 10.678], [6.731, 3.86, 10.344], [3.715, 9.208, 7.526], [6.809, 5.23, 11.172], [8.568, 8.715, 10.527], [5.203, 6.975, 5.885], [5.385, 6.095, 11.158], [8.313, 3.641, 7.853], [6.83, 1.595, 14.387], [1.6, 1.291, 13.228], [0.012, 2.103, 7.878], [10.372, 7.065, 9.646], [4.516, 6.73, 7.324], [3.172, 1.799, 6.005], [5.078, 5.465, 5.259], [3.427, 1.845, 7.616], [1.482, 2.342, 10.419], [9.833, 3.481, 10.111], [3.462, 0.288, 5.448], [4.916, 3.97, 7.571], [7.794, 10.234, 12.767], [6.451, 1.592, 11.574], [9.313, 2.744, 8.747], [6.507, 5.458, 14.111], [0.502, 9.185, 8.186], [8.074, 0.683, 18.237], [4.308, 4.281, 21.982], [1.831, 2.526, 23.739], [4.64, 6.031, 23.793], [9.89, 2.524, 23.794], [1.832, 6.028, 23.74], [5.767, 1.556, 17.099], [7.592, 0.655, 16.166], [3.198, 9.528, 22.266], [7.08, 9.529, 23.738], [5.785, 7.777, 23.368], [0.534, 4.273, 23.369], [4.308, 0.779, 21.982], [1.78, 7.778, 21.781], [0.533, 7.774, 23.368], [0.282, 3.946, 17.835], [3.06, 0.892, 18.133], [0.536, 0.774, 23.369], [8.448, 9.527, 22.266], [8.105, 4.14, 18.162], [2.936, 6.036, 20.134], [9.56, 0.775, 21.981], [4.192, 2.676, 18.298], [7.03, 7.774, 21.781], [9.188, 9.849, 16.232], [1.831, 9.526, 23.739], [0.243, 0.75, 18.032], [7.082, 6.029, 23.741], [10.22, 6.503, 15.365], [2.927, 9.533, 20.027], [6.811, 4.38, 19.687], [8.129, 9.485, 20.159], [5.613, 2.489, 19.763], [1.489, 7.811, 19.659], [1.517, 4.261, 19.671], [3.197, 6.03, 22.267], [5.783, 0.777, 23.369], [4.64, 9.527, 23.793], [7.078, 2.526, 23.738], [4.033, 9.379, 18.218], [9.437, 9.542, 18.507], [9.891, 6.025, 23.791], [1.78, 4.277, 21.783], [2.854, 7.731, 18.176], [8.447, 2.524, 22.267], [8.448, 6.025, 22.266], [4.638, 2.53, 23.794], [5.616, 9.768, 19.486], [2.955, 2.55, 20.098], [0.306, 8.174, 17.907], [9.558, 4.273, 21.982], [8.184, 2.513, 20.129], [3.198, 2.529, 22.266], [7.03, 0.776, 21.782], [8.798, 2.291, 16.38], [5.783, 4.278, 23.37], [9.41, 2.489, 18.374], [7.028, 4.278, 21.783], [8.106, 6.069, 20.066], [1.78, 0.779, 21.781], [9.559, 7.776, 21.979], [6.8, 7.782, 19.59], [6.483, 9.507, 15.586], [0.403, 2.508, 19.9], [6.772, 0.853, 19.765], [5.456, 4.358, 18.055], [4.309, 7.779, 21.98], [9.89, 9.524, 23.793], [1.596, 0.825, 19.671], [0.377, 9.588, 19.996], [4.179, 6.068, 18.389], [5.622, 6.078, 19.875], [2.382, 4.966, 14.584], [2.885, 4.31, 18.206], [4.615, 8.558, 14.586], [9.578, 6.017, 17.81], [6.838, 3.598, 16.339], [5.368, 7.776, 18.032], [7.15, 4.916, 12.717], [8.106, 7.951, 18.031], [3.713, 3.256, 16.071], [7.587, 5.385, 15.303], [8.147, 7.852, 15.34], [3.504, 9.683, 16.214], [8.851, 7.856, 13.017], [1.13, 10.069, 16.284], [1.359, 3.361, 15.963], [0.457, 6.025, 19.635], [4.385, 1.268, 15.226], [0.535, 6.259, 13.442]]}, "structure_after_r2SCAN": {"cell_angstrom": [10.5, 10.5, 29.0], "elements": "Si Si O O O O Si Si O Si Si Si O O Si O O O O O Si Si Si O Si Si O O Si Si O Si O O O O O Si Si O O O O O O O O O O O Si O Si O O O Si O O O Si O O O O O O O O Si Si O O O O O O O O Hf Hf O Hf Hf O O Hf O O Hf Hf O O O Hf O O O O O O O Hf O O Hf Hf Hf Hf O O Hf Hf O O O Hf Hf O O O O O O Hf O O Hf Hf O O O O Hf O O Hf O O O Hf O Hf O O O Pr Pr Ca O O O O O Pr O O Ca Ca O Ca Pr", "tags": "010100010111011111010101011000001110111100011011101101011010000110011010122222112222222112211212121211111112222112212221112122121212211111221111111111111111111111", "positions_angstrom": [[0.085, 1.847, 6.277], [1.068, 8.156, 9.305], [5.733, 1.923, 8.94], [0.192, 1.762, 12.326], [9.48, 2.924, 5.646], [9.494, 8.159, 6.217], [8.336, 3.964, 6.273], [3.684, 5.124, 15.073], [6.788, 7.422, 5.987], [2.915, 2.062, 10.877], [6.821, 2.285, 10.084], [2.716, 9.652, 11.494], [6.843, 3.628, 5.698], [6.139, 7.357, 13.683], [5.149, 7.788, 11.097], [2.837, 2.168, 12.515], [1.515, 1.56, 14.698], [1.973, 10.202, 12.86], [8.656, 5.58, 6.168], [3.977, 6.47, 15.939], [0.212, 9.227, 6.568], [0.268, 3.124, 11.327], [4.4, 2.756, 8.544], [0.319, 4.359, 12.324], [8.275, 7.118, 6.649], [8.795, 7.363, 9.715], [1.527, 8.887, 10.682], [4.267, 8.167, 5.206], [3.259, 9.254, 5.956], [3.869, 7.798, 8.324], [1.657, 8.867, 5.844], [5.261, 3.991, 5.959], [5.01, 0.149, 13.224], [8.076, 6.21, 10.572], [5.111, 4.893, 14.228], [4.216, 2.88, 5.334], [6.454, 8.606, 11.45], [6.442, 0.828, 12.911], [7.992, 8.938, 11.877], [3.846, 3.079, 10.031], [1.594, 2.156, 5.728], [10.28, 0.24, 6.081], [2.362, 7.375, 8.752], [4.786, 8.128, 9.571], [3.813, 8.449, 11.91], [8.092, 7.309, 8.269], [8.235, 1.723, 9.475], [3.2, 0.449, 10.628], [6.766, 3.916, 10.331], [3.715, 9.208, 7.526], [6.855, 5.301, 11.145], [8.682, 8.846, 10.387], [5.203, 6.975, 5.885], [5.446, 6.182, 11.12], [8.313, 3.641, 7.853], [6.746, 1.808, 14.184], [1.54, 1.312, 13.134], [0.012, 2.103, 7.878], [10.408, 7.072, 9.656], [4.516, 6.73, 7.324], [3.172, 1.799, 6.005], [5.078, 5.465, 5.259], [3.427, 1.845, 7.616], [1.49, 2.59, 10.377], [9.784, 3.533, 10.087], [3.462, 0.288, 5.448], [4.916, 3.97, 7.571], [7.757, 10.303, 12.744], [6.414, 1.614, 11.484], [9.313, 2.744, 8.747], [6.451, 5.813, 13.958], [0.502, 9.185, 8.186], [8.01, 1.072, 17.977], [4.218, 4.71, 21.698], [1.741, 2.955, 23.456], [4.55, 6.46, 23.51], [9.8, 2.952, 23.51], [1.741, 6.457, 23.456], [5.667, 1.94, 16.868], [7.542, 0.978, 15.942], [3.107, 9.957, 21.983], [6.99, 9.958, 23.454], [5.695, 8.206, 23.084], [0.444, 4.702, 23.085], [4.218, 1.208, 21.699], [1.69, 8.207, 21.497], [0.443, 8.203, 23.084], [0.244, 4.304, 17.524], [2.998, 1.307, 17.907], [0.446, 1.203, 23.086], [8.358, 9.956, 21.982], [8.045, 4.51, 17.894], [2.859, 6.488, 19.857], [9.47, 1.204, 21.698], [4.1, 3.101, 18.034], [6.94, 8.203, 21.497], [9.15, 10.202, 15.964], [1.741, 9.955, 23.456], [0.166, 1.123, 17.775], [6.992, 6.458, 23.457], [10.13, 6.79, 15.206], [2.846, 9.953, 19.771], [6.735, 4.8, 19.398], [8.053, 9.883, 19.875], [5.53, 2.922, 19.49], [1.415, 8.197, 19.391], [1.446, 4.662, 19.388], [3.107, 6.459, 21.983], [5.693, 1.206, 23.085], [4.549, 9.956, 23.51], [6.988, 2.955, 23.454], [3.96, 9.821, 18.008], [9.368, 9.921, 18.261], [9.801, 6.454, 23.508], [1.69, 4.706, 21.5], [2.782, 8.162, 17.905], [8.357, 2.953, 21.984], [8.358, 6.454, 21.982], [4.547, 2.959, 23.511], [5.563, 10.17, 19.234], [2.866, 2.985, 19.819], [0.232, 8.55, 17.656], [9.468, 4.702, 21.699], [8.106, 2.908, 19.847], [3.107, 2.958, 21.982], [6.94, 1.205, 21.498], [8.749, 2.649, 16.091], [5.692, 4.707, 23.086], [9.356, 2.875, 18.102], [6.938, 4.708, 21.5], [8.026, 6.483, 19.765], [1.69, 1.208, 21.498], [9.468, 8.205, 21.696], [6.728, 8.198, 19.284], [6.427, 9.809, 15.477], [0.315, 2.916, 19.633], [6.687, 1.288, 19.488], [5.39, 4.777, 17.748], [4.219, 8.208, 21.696], [9.8, 9.954, 23.509], [1.51, 1.234, 19.404], [0.301, 9.988, 19.739], [4.096, 6.491, 18.122], [5.541, 6.499, 19.582], [2.298, 5.361, 14.25], [2.846, 4.764, 17.963], [4.565, 8.721, 14.659], [9.505, 6.378, 17.566], [6.788, 3.935, 16.108], [5.281, 8.199, 17.72], [7.187, 5.058, 12.705], [8.037, 8.327, 17.724], [3.516, 3.637, 15.795], [7.43, 5.845, 15.232], [8.124, 8.226, 15.088], [3.408, 10.098, 16.022], [8.919, 8.0, 12.816], [1.06, 10.308, 16.109], [1.092, 3.694, 15.529], [0.39, 6.411, 19.366], [4.252, 1.578, 15.02], [0.367, 6.445, 13.201]]}, "notes_on_the_results": {"known_limit": "Where our DFT code holds a lanthanide's 4f shell in the core, it uses pslibrary's PAW files with an added f projector. That projector was set by agreement with VASP, so a repeat in VASP isn't wholly independent. "}, "run_times": ["melt and quench of 2 cells with the learned potential PET-MAD, 64 runs (162 atoms): 2,072 to 5,404 s each on 4 vCPUs (AMD EPYC, Intel Xeon).", "r²SCAN relaxation in our DFT code, 126 runs (162 atoms): 146 to 1,388 s each on 16 vCPUs (AMD EPYC, Intel Xeon).", "HSE06 single point in our DFT code, 4 runs (162 atoms): 453 to 1,267 s each on 16 vCPUs (AMD EPYC, Intel Xeon)."]}